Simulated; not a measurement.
{"formula": "YCuO2", "space_group": "R-3m", "property": "point defect", "of": {"defect": "Mg on Y's site"}, "method": {"name": "r²SCAN supercell at one k-point, searched from several starting structures in PBEsol, corrected for its size, and set against HSE06's band edges", "program": "VASP 6.6.1, with our DFT code for the band edges and the permittivity, and pydefect 0.10.1 for the correction", "known_error": "Twenty-four acceptors' levels were 0.26 eV from measured ones on average, and mostly too deep, and localised holes were up to 0.8 eV too deep; formation energies were 0.5 eV off for Schottky and Frenkel pairs, nearly all in halides, and a like calculation of neutral oxygen vacancies was 0.8 eV off."}, "notes": ["Charges from +1 to −1 were calculated, in a supercell of 64 atoms whose images lie 9.9 Å apart. There, at one mean-value k-point, away from Γ, VASP relaxed six defect structures with PBEsol, and then, with r²SCAN, the best at each charge that the defect held. A relaxation stops, often at its first step in the second functional, once it is predicted to gain under 4 meV more in the first or 8 meV in the second, and that gain is counted. One that runs out of steps may have up to 50 meV left. The size correction (after Kumagai and Oba) uses a static permittivity of 7.7 to 11.7 by axis.", "The remaining notes are on the crystal's structure and ground state.", "r²SCAN binds monovalent Cu in oxides too weakly against divalent Cu and the metal, by about 0.1 eV for each Cu atom in our test against measurement. So it makes Cu₂O unstable against CuO and Cu, though the real one is stable.", "r²SCAN puts Cu's and Ag's filled d levels too high, so such a compound's gap is typically 0.8 to 1.5 eV too narrow, and can close."], "caution": "Some of these results are doubtful; see the notes after them.", "structure": {"cell": {"a": 3.533, "c": 17}, "sites": [["Y", "3a", 0, 0, 0], ["Cu", "3b", 0, 0, 0.5], ["O", "6c", 0, 0, 0.3936]], "relaxed_in": "r²SCAN", "starting_structure": "a calculated one from the Materials Project"}, "values": {"host_band_gap_eV": 3.92, "stable_charges": [0, -1], "further_charges_may_be_stable": true, "transition_levels": [{"charges": "0/-1", "above_valence_band_eV": 0.67, "below_conduction_band_eV": 3.24, "kind": "hole localised at the defect"}], "formation_energy_with_fermi_level_at_valence_band_top_eV": {"0": 1.44, "-1": 2.11}, "formation_energy_with_fermi_level_in_mid_gap_eV": 0.15, "growth_for_these_energies": {"favours_the_defect": "most", "chemical_potentials_from_elements_at_0_K_eV": {"Mg": -4.4, "Y": -7.37}, "in_equilibrium_with": ["the phases into which the crystal would decompose, in its place", "solid CuO from the Materials Project", "solid MgO from the Materials Project"]}, "unpaired_electrons": {"0": 1, "-1": 0}, "capture_of_a_carrier": {"charge_before": 0, "captures": "electron", "zero_phonon_line_eV": 3.24, "relaxation_energy_eV": 0.58, "mean_phonon_energy_meV": 55, "huang_rhys_factor": 10.6, "classical_barrier_to_nonradiative_capture_eV": 3.05, "emission_peak_if_radiative_eV": 2.66, "emission_width_at_300_K_eV": 0.47}}, "ground_state": {"method": "r²SCAN", "program": "our DFT code", "energy_above_hull_meV_per_atom": 21, "magnetic_order": "none"}, "notes_on_the_results": {"notes": ["Aligned by the mean electrostatic potential, HSE06's valence-band top lies 0.73 eV below r²SCAN's, and its conduction-band bottom 0.23 eV above r²SCAN's, whose gap is 2.95 eV with the supercell's settings. Unless it is said below, a deep level stays put while those edges move, so its depth changes by that edge's shift.", "At the level (0/−1) the hole is localised on a single Cu (one with 2 O neighbours). Its energy is taken from the orbital that it empties, in the distorted cell with that orbital filled, since r²SCAN would spread it out, and moves with the valence-band top from r²SCAN to HSE06. It isn't known whether the defect can turn positive, since no starting structure put a second hole into the first one's distortion.", "At a charge of −1, it has 6 O at 2.20 Å, where Y had 6 O at 2.28 Å. At a charge of 0 the defect has the localised hole. 72% of its orbital is on one Cu, with 20% in all on two O nearby. The Cu's 2 bonds to O, of 1.82 Å, shorten by 0.05 Å. The angle between those two bonds closes from 180° to 167°.", "These energies put the crystal 21 meV per atom above its competing phases of other formulas, which is within the functional's error, so it is taken as level with them, which narrows the chemical potentials' range or fixes them.", "At a charge of 0 the defect can capture an electron from the conduction-band bottom, which frees 3.24 eV. The atoms then move, by 2.3 amu^½ Å in mass-weighted distance, and give 0.58 eV to phonons, so the emission peaks at 2.66 eV. Of that relaxation, 0.21 eV is the correction for the cell's size, mostly for the ions' polarisation beyond it. The motion and its forces are only those within the cell. By the forces that set off that motion, the phonons' mean energy is 55 meV, and so the Huang–Rhys factor is 11. That makes the band 0.42 eV wide at half its height in the cold, and 0.47 eV at 300 K. The two states' parabolas cross 3.0 eV up, which is the classical barrier to capture without light. Any error in HSE06's gap passes into these energies. Stiff modes rule the phonons' mean energy, so the Huang–Rhys factor is a lower bound. The electron is taken from its band's edge, though by this method it first traps itself in this crystal, by perhaps 0.69 eV, which would lower the zero-phonon line by as much. In our tests in GaN, this method's emission peaks were 0.15 to 0.9 eV too low.", "By this method a hole also traps itself in the perfect crystal, by 0.17 eV, so no more than the rest of its depth binds it to the defect.", "O₂ is taken as no richer than at 1000 K and 1 bar, and all else is at 0 K. With the Fermi level less than 1.80 eV below the conduction-band bottom its energy is below zero, so it would form until it had pushed the Fermi level back.", "Only the nearest neighbours are listed, so longer bonds may be left out. HSE06 often makes so wide a gap too narrow, by a few tenths of an eV or, in the widest, by over 2 eV, so levels may lie further from one edge or both than is given, and one just inside the true gap may be missed. The edges' error also passes into the formation energies of charged states, and of those with a shallow or localised carrier.", "Another form of this crystal is 1 meV per atom lower, so this one may be unstable to a distortion that this supercell can't hold."]}, "run_times": {"this_property": ["Our DFT code, r²SCAN single point (4 atoms, 196 k-points): 4 s on 4 vCPUs (AMD EPYC).", "Our DFT code, HSE06 single point with band energies, 2 runs (4 atoms, 196 k-points): 15 s (bands at 1 k-point) and 17 s (bands at 3 k-points) on 16 vCPUs (AMD EPYC).", "Our DFT code, r²SCAN single point with band energies (4 atoms, 320 k-points, bands at 4 k-points): 4 s on 4 vCPUs (AMD EPYC).", "Our DFT code, r²SCAN DFPT Γ-point phonons, permittivity and Born charges with their ground state (4 atoms, 256 k-points, further k-points of its own for the field's response): 19 s on 4 vCPUs (AMD EPYC).", "pydefect, finite-size charge corrections, 9 runs: 3 to 5 s each on 4 vCPUs (AMD EPYC), summing to 31 s.", "Its runs, timed or not, include those on the perfect crystal, and any on an element, but not those behind its hull of competing phases."]}}